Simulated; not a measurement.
{"film": "amorphous Ga–Zn oxide (Ga:Zn = 1:1)", "defect": "one added H", "series": "Added H atoms in amorphous Ga–Zn oxide (Ga:Zn = 1:1), from site to site", "method": "Plane-wave PAW DFT in our DFT code, at the one k-point (¼, ¼, ¼) and at the film's own fixed lattice. r²SCAN found the structures, with the middle of a smooth cutoff at 330 eV in the searches and then at 540 eV. HSE06, DD-PBE0 and HISS are single points at those structures, at 510 eV. DD-PBE0 has 1/ε∞ = 0.306 of exact exchange, by the film's calculated ε∞, and HISS is a double range-separated hybrid. An even number of electrons was relaxed without spin, and then tested for a lower magnetic state in r²SCAN, but in the hybrids only at saddles with a narrow gap. \"HSE06, relaxed\" is no single point, but has each structure converged again in HSE06. At each charge DFT relaxed starting structures about the site, and for a full shell that stayed there a learned potential proposed more. The lowest form at the site was taken, which needn't be the lowest in the cell. Where hops were searched, it then settled, step by step, into any lower minimum that it reaches with its electrons kept, either over less than 0.2 eV or, if that minimum is no hop away, by a way no higher than its lowest hop. Values are for the settled form unless they say otherwise. H was searched throughout one sphere, of radius 3.5 Å about an O, so its forms lie at different places. At +1 it's a hydroxyl. At −1 it was searched as H⁻ on metal, and separately as a hydroxyl beside two electrons that metals trap within 4.2 Å of the H, and a level takes the lower of those in each method unless it says otherwise. That second search mostly began by drawing two metals together as the O between them made way. It had no learned potential, hops or settling, so how fast its form arises is unknown, and charge 0 wasn't started from it. A hop moves an O or H by over 1.5 Å to another site, or changes what an H is bonded to. It keeps any trapped electrons at every minimum and saddle on its way, and in r²SCAN has a barrier back of at least 0.15 eV. Its barrier is r²SCAN's highest saddle over the start, with no zero-point energy or correction for images. Where it has several, those within 0.1 eV of that one were tested too, and some lower ones, as where its prefactor is large. Its rate adds the waiting time over any of them that lengthens the wait by a quarter or more in some method. An untested one may still be the slowest. A rate is along that one way, and counts no time in any minimum but the start. A hop's end may fall further. A single hop may be undone, so these aren't the activation energies of diffusion. Climbing-image nudged elastic bands (NEBs) ran towards the likeliest neighbouring minima. A saddle was sought at each hump, and any that converged was relaxed down both sides, until saddles, or NEBs with no hump, joined the two ends, or a few rounds had run. The lowest hops found are given, with each sort of end in turn. Rates are from harmonic transition-state theory with quantum modes and no thermal expansion, times Skodje and Truhlar's tunnelling factor for a parabolic barrier. A prefactor is one saddle's rate divided by exp(−barrier/kT), so it includes the zero-point energy, which the barrier leaves out. Every method's rate has r²SCAN's prefactor, in which any other mode within 15 cm⁻¹ of zero counts as 15. The modes are the whole cell's, at the lower cutoff. Structures and charges are r²SCAN's. In, Ga and Zn count as bonded to O within 2.65, 2.35 and 2.5 Å, and to H within 2.45, 2.2 and 2.25. A bond to O is broken or made if it passes that by 0.15 Å on both sides. Coordinates are in Å from the O, the vacant site, the H or the middle of two H.", "film's_making": "The film is modelled by 8 cubic, periodic and stoichiometric cells of 162 atoms, with no surface and no hydrogen of their own. A learned potential cooled each from a melt, at 10 K/ps from 1,900 to 700 K, at no pressure. r²SCAN relaxed the cells to zero pressure, though a cube keeps a shear stress of about 1 GPa, and aged them: it put a vacancy (neutral, and +2) or a proton at each O, or a hydride beside each metal atom, relaxed, undid that and relaxed again, and kept any form that was over 0.04 eV lower with no O–O or metal–metal bond. A wider search can still find lower ones. A sputtered or ALD film isn't made so, and its structure may differ.", "known_errors": "At 34 sites r²SCAN's search was repeated with twice the effort and another seed. Of their 50 lowest barriers, 37 stayed within 0.05 eV. The rest moved by a median of 24%, and three several-fold, mostly as the defect began in another form. At the full cutoff and with opposite finite differences, 12 hops' r²SCAN prefactors moved by 0.08 of a decade (root mean square; 20%), but the harmonic approximation itself wasn't tested. Converged again in cells eight times as large, in r²SCAN at the lower cutoff, 61 barriers moved by 0.10 eV (root mean square; 12% of their mean), and most where the defect rearranges the film widely. Nine more had saddles whose filled level lay over r²SCAN's conduction edge or within 0.3 eV of it, and at least four of those ionised. Even with their electrons kept at the defect, the nine fell by 25% on average (17% in HSE06 at those structures), and two by over 75%. At the same structures, 31 r²SCAN barriers differed in VASP by 0.05 eV (root mean square; 6%). Against the RPA at the same structures, 36 barriers of defects with H were on average 12% lower in r²SCAN, and 7 to 8% in HSE06 and DD-PBE0, while HISS's scattered by 12%. For 24 of bare vacancies, the root mean square difference was 5% in HSE06 and DD-PBE0, 10% in r²SCAN and 14% in HISS. ", "lab_check": "We found no measurement of single hops in a film, or of H⁻'s, so only H⁺'s long-range diffusion was tested. For H⁺ in crystalline In₂O₃, HSE06's diffusivity at 450 °C was 6 times the measured one, within our bar of 30 times, but its activation energy was 44% (0.21 eV) too high, which misses our bar of 25%. In amorphous InGaZnO₄, HSE06's diffusivity (a geometric mean of eight cells) was off from four measured ones by a factor of 12 (from the logarithms' root mean square), within the bar of 30, being about 12 times too low at 100 °C and 19 times too high at 400. Its activation energy was 54% (0.44 eV) over the slope through those four, which misses the bar of 25%, and the other methods' were 46 to 68% over. The search was widened after the first comparison, in which HSE06 had a factor of 14 and 61%. The four are from one study, by way of a later paper's figure, of films rich in H whose ratio we took to be 1:1:1, and don't lie on one line: deuterium's slope up to 200 °C is 0.89 eV, and H's from 300 °C is 1.29. In crystalline ZnO, where we set no bar as measured slopes disagree, HSE06's diffusivity at 300 °C was about 85 times two measured ones, which traps may lower. Models of films' anneals and transistors' drift that were built on like calculations have missed their tests against measurements.", "cell": {"atoms": "Ga36 Zn36 O90", "side_Å": 12.71, "film's_density_g/cm³": 5.17}, "site": "cell 3, site 78, an O that was chosen at random, apart from its cell's others", "charges": [{"charge": "+1", "start": {"hydrogen_is": "a hydroxyl", "hydrogen": [{"nearest_O_Å": 0.983, "next_O_Å": 2.01, "between_those_O_Å": 2.89, "nearest_O's_metals": "Zn at 2.04 Å (4 O), Zn at 2.08 Å (4 O), Zn at 2.15 Å (4 O)", "Bader_charge_e": 0.61}]}, "search": "15 relaxations at neighbouring places, 37 NEBs and 52 saddles", "hops": [{"hop": "the proton moves to another O", "saddles_on_the_way": 2, "H_moves_Å": [2.65], "film's_change": {"furthest_move": "Zn by 0.69 Å", "move_over_0.5_Å": "1 Zn", "bonds_broken": "1 Zn–O", "bonds_made": "1 Zn–O"}, "saddle": {"its_unstable_mode_moves_most": "H", "hydrogen": [{"nearest_O_Å": 1.21, "next_O_Å": 1.22, "between_those_O_Å": 2.38, "nearest_O's_metals": "Zn at 1.90 Å (4 O), Zn at 1.91 Å (4 O), Zn at 2.12 Å (4 O)", "Bader_charge_e": 0.6}], "atoms_within_3.5_Å_of_the_moving_H_xyz": "H 0.00 0.00 0.00; O -0.30 -1.03 0.55; O 0.76 0.87 -0.39; Zn 1.59 -0.26 1.11; Zn 0.12 0.44 -2.22; Zn -1.79 -0.55 1.63; Zn -0.27 -2.61 -0.52; Zn 1.06 2.67 0.31; O 0.30 -1.81 -2.25; O -2.70 1.07 0.84; O 1.08 0.60 2.82; O -1.52 1.40 -2.43; Zn -3.03 1.16 -1.17", "imaginary_wavenumber_cm⁻¹": 826}, "end": {"hydrogen_is": "a hydroxyl", "hydrogen": [{"nearest_O_Å": 0.992, "next_O_Å": 1.69, "between_those_O_Å": 2.58, "nearest_O's_metals": "Zn at 1.92 Å (4 O), Zn at 1.93 Å (4 O), Zn at 2.33 Å (4 O)", "Bader_charge_e": 0.6}]}, "end_over_the_start_eV": {"r²SCAN": 0.8, "HSE06": 0.83, "DD-PBE0": 0.86, "HISS": 0.93, "HSE06, relaxed": 0.82}, "barrier_eV": {"r²SCAN": 0.96, "HSE06": 0.99, "DD-PBE0": 1.03, "HISS": 1.13, "HSE06, relaxed": 0.99}, "barrier's_range_across_methods": {"eV": 0.17, "percent_of_their_mean": 17}, "zero-point_change_eV": -0.15, "other_saddles_that_slow_it": [{"over_r²SCAN's_highest_eV": {"r²SCAN": -0.07, "HSE06": -0.06, "DD-PBE0": -0.11, "HISS": -0.2}, "imaginary_wavenumber_cm⁻¹": 456, "zero-point_change_eV": -0.02, "prefactor_THz": {"100 °C": 50.0, "250 °C": 50.0, "400 °C": 52.0}}], "rates": {"100 °C": {"prefactor_THz": 1200.0, "log10_of_the_rate_per_second": {"r²SCAN": 1.5, "HSE06": 1.0, "DD-PBE0": 0.9, "HISS": -0.3, "HSE06, relaxed": 1.0}, "range_in_decades": 1.8, "H's_rate_over_D's": 2.0}, "250 °C": {"prefactor_THz": 410.0, "log10_of_the_rate_per_second": {"r²SCAN": 4.9, "HSE06": 4.5, "DD-PBE0": 4.4, "HISS": 3.7, "HSE06, relaxed": 4.5}, "range_in_decades": 1.2, "H's_rate_over_D's": 1.8}, "400 °C": {"prefactor_THz": 240.0, "log10_of_the_rate_per_second": {"r²SCAN": 6.8, "HSE06": 6.5, "DD-PBE0": 6.4, "HISS": 5.8, "HSE06, relaxed": 6.5}, "range_in_decades": 1.0, "H's_rate_over_D's": 1.7}}, "notes": ["Its rates, and H's over D's (in r²SCAN), count the other saddle given too, while the barrier and the prefactor beside them are those of r²SCAN's highest alone. A height over it is from single points at both saddles, as the search left them, with spin tested only at a narrow gap. Relaxed HSE06 takes HSE06's."]}, {"hop": "the proton moves to another O", "saddles_on_the_way": 1, "H_moves_Å": [2.14], "film's_change": {"furthest_move": "Zn by 0.29 Å"}, "saddle": {"its_unstable_mode_moves_most": "H", "hydrogen": [{"nearest_O_Å": 1.272, "next_O_Å": 1.33, "between_those_O_Å": 2.6, "nearest_O's_metals": "Ga at 1.91 Å (4 O), Zn at 2.02 Å (4 O), Zn at 2.11 Å (4 O)", "Bader_charge_e": 0.6}], "atoms_within_3.5_Å_of_the_moving_H_xyz": "H 0.00 0.00 0.00; O 1.22 0.27 -0.22; O -1.31 -0.15 0.19; Zn 0.67 1.96 -1.19; Ga 1.83 -1.20 -1.28; O 0.30 -1.37 -2.14; Zn -1.72 1.58 1.12; Zn -1.53 -1.40 1.76; O -0.48 2.69 0.12; Zn -2.69 -0.60 -1.32; O 0.04 -2.44 2.10; Zn 3.10 0.57 0.68; O 2.01 -2.73 -0.27; O 0.11 1.62 -3.05", "imaginary_wavenumber_cm⁻¹": 1429}, "end": {"hydrogen_is": "a hydroxyl", "hydrogen": [{"nearest_O_Å": 0.971, "next_O_Å": 2.77, "between_those_O_Å": 2.72, "nearest_O's_metals": "Ga at 1.96 Å (4 O), Zn at 2.04 Å (4 O), Zn at 2.12 Å (4 O)", "Bader_charge_e": 0.59}]}, "end_over_the_start_eV": {"r²SCAN": 0.31, "HSE06": 0.34, "DD-PBE0": 0.35, "HISS": 0.37, "HSE06, relaxed": 0.34}, "barrier_eV": {"r²SCAN": 1.24, "HSE06": 1.33, "DD-PBE0": 1.41, "HISS": 1.55, "HSE06, relaxed": 1.33}, "barrier's_range_across_methods": {"eV": 0.31, "percent_of_their_mean": 23}, "zero-point_change_eV": -0.19, "rates": {"100 °C": {"prefactor_THz": 18000.0, "log10_of_the_rate_per_second": {"r²SCAN": -0.5, "HSE06": -1.7, "DD-PBE0": -2.8, "HISS": -4.7, "HSE06, relaxed": -1.7}, "range_in_decades": 4.2, "H's_rate_over_D's": 12.8}, "250 °C": {"prefactor_THz": 1500.0, "log10_of_the_rate_per_second": {"r²SCAN": 3.2, "HSE06": 2.4, "DD-PBE0": 1.6, "HISS": 0.3, "HSE06, relaxed": 2.4}, "range_in_decades": 3.0, "H's_rate_over_D's": 4.2}, "400 °C": {"prefactor_THz": 560.0, "log10_of_the_rate_per_second": {"r²SCAN": 5.5, "HSE06": 4.8, "DD-PBE0": 4.2, "HISS": 3.2, "HSE06, relaxed": 4.8}, "range_in_decades": 2.3, "H's_rate_over_D's": 2.9}}}, {"hop": "the proton moves to another O", "saddles_on_the_way": 1, "H_moves_Å": [2.76], "film's_change": {"furthest_move": "O by 0.49 Å"}, "saddle": {"its_unstable_mode_moves_most": "H", "hydrogen": [{"nearest_O_Å": 1.199, "next_O_Å": 1.32, "between_those_O_Å": 2.47, "nearest_O's_metals": "Ga at 1.86 Å (4 O), Zn at 1.98 Å (4 O), Zn at 2.18 Å (4 O)", "Bader_charge_e": 0.61}], "atoms_within_3.5_Å_of_the_moving_H_xyz": "H 0.00 0.00 0.00; O 0.48 1.10 0.10; O -0.64 -1.09 0.40; Zn -0.82 0.38 1.69; Zn 2.08 0.70 -1.01; Zn -1.60 -1.82 -1.19; Ga -0.10 2.86 0.05; Zn -0.31 -2.49 1.85; O 3.08 -0.71 -0.26; O 1.33 0.44 -2.86; O -2.37 1.49 1.70; O 1.43 -2.45 -1.71; O 0.16 1.02 3.20; O -1.70 2.92 -0.83", "imaginary_wavenumber_cm⁻¹": 1174}, "end": {"hydrogen_is": "a hydroxyl", "hydrogen": [{"nearest_O_Å": 0.975, "next_O_Å": 2.38, "between_those_O_Å": 2.92, "nearest_O's_metals": "Ga at 1.89 Å (4 O), Zn at 2.07 Å (4 O), Zn at 2.15 Å (4 O)", "Bader_charge_e": 0.61}]}, "end_over_the_start_eV": {"r²SCAN": 0.65, "HSE06": 0.7, "DD-PBE0": 0.72, "HISS": 0.75, "HSE06, relaxed": 0.7}, "barrier_eV": {"r²SCAN": 1.37, "HSE06": 1.44, "DD-PBE0": 1.49, "HISS": 1.59, "HSE06, relaxed": 1.44}, "barrier's_range_across_methods": {"eV": 0.22, "percent_of_their_mean": 15}, "zero-point_change_eV": -0.17, "rates": {"100 °C": {"prefactor_THz": 5300.0, "log10_of_the_rate_per_second": {"r²SCAN": -2.8, "HSE06": -3.7, "DD-PBE0": -4.4, "HISS": -5.8, "HSE06, relaxed": -3.7}, "range_in_decades": 2.9, "H's_rate_over_D's": 6.9}, "250 °C": {"prefactor_THz": 910.0, "log10_of_the_rate_per_second": {"r²SCAN": 1.7, "HSE06": 1.1, "DD-PBE0": 0.6, "HISS": -0.4, "HSE06, relaxed": 1.1}, "range_in_decades": 2.1, "H's_rate_over_D's": 3.5}, "400 °C": {"prefactor_THz": 410.0, "log10_of_the_rate_per_second": {"r²SCAN": 4.3, "HSE06": 3.8, "DD-PBE0": 3.4, "HISS": 2.7, "HSE06, relaxed": 3.8}, "range_in_decades": 1.6, "H's_rate_over_D's": 2.6}}}]}, {"charge": "−1", "start": {"hydrogen_is": "H on metal", "hydrogen": [{"nearest_O_Å": 2.588, "its_metals": "Zn at 1.58 Å (3 O), Zn at 1.80 Å (5 O)", "Bader_charge_e": -0.42}]}, "search": "22 relaxations at neighbouring places, 23 NEBs and 24 saddles", "hops": [{"hop": "from H on metal to a hydroxyl", "saddles_on_the_way": 1, "H_moves_Å": [1.37], "film's_change": {"furthest_move": "Zn by 0.78 Å", "move_over_0.5_Å": "1 Zn and 1 O", "bonds_broken": "1 Ga–O and 2 Zn–O"}, "saddle": {"its_unstable_mode_moves_most": "H", "hydrogen": [{"nearest_O_Å": 1.254, "next_O_Å": 2.85, "between_those_O_Å": 2.87, "nearest_O's_metals": "Ga at 1.86 Å (4 O), Zn at 2.07 Å (4 O), Zn at 2.09 Å (4 O)", "Bader_charge_e": 0.16}], "atoms_within_3.5_Å_of_the_moving_H_xyz": "H 0.00 0.00 0.00; O -1.17 0.44 -0.08; Zn 1.82 -0.33 0.33; Zn 0.05 2.10 -0.23; Ga -2.03 -0.45 1.30; Zn -2.01 -0.06 -1.93; O -0.90 -0.25 2.69; O -0.66 1.02 -2.80; O 0.85 2.49 1.56; O -2.12 -2.18 0.68; Ga -0.01 1.40 2.83; O 1.89 -2.16 1.38; Zn 0.63 -1.45 3.01; O 1.47 2.86 -1.29", "imaginary_wavenumber_cm⁻¹": 1249}, "end": {"hydrogen_is": "a hydroxyl", "hydrogen": [{"nearest_O_Å": 0.989, "next_O_Å": 2.67, "between_those_O_Å": 2.85, "nearest_O's_metals": "Ga at 1.83 Å (4 O), Zn at 2.06 Å (4 O)", "Bader_charge_e": 0.52}], "trapped_electrons": {"of_the_highest_filled_level": "Zn with 3 O has 22% (and gains 0.54 e), Zn with 2 O has 20% (and gains 0.60 e)", "closest_of_those_metals": "Zn–Zn at 2.39 Å, against 3.42 in the perfect film"}}, "end_over_the_start_eV": {"r²SCAN": 1.09, "HSE06": 1.02, "DD-PBE0": 1.04, "HISS": 1.07, "HSE06, relaxed": 1.01}, "barrier_eV": {"r²SCAN": 1.49, "HSE06": 1.59, "DD-PBE0": 1.7, "HISS": 1.86, "HSE06, relaxed": 1.56}, "barrier's_range_across_methods": {"eV": 0.37, "percent_of_their_mean": 23}, "zero-point_change_eV": -0.1, "rates": {"100 °C": {"prefactor_THz": 2800.0, "log10_of_the_rate_per_second": {"HSE06": -6.1, "DD-PBE0": -7.5, "HISS": -9.7, "HSE06, relaxed": -5.6}, "range_in_decades": 4.1, "H's_rate_over_D's": 3.9}, "250 °C": {"prefactor_THz": 880.0, "log10_of_the_rate_per_second": {"HSE06": -0.4, "DD-PBE0": -1.4, "HISS": -3.0, "HSE06, relaxed": -0.1}, "range_in_decades": 2.9, "H's_rate_over_D's": 2.3}, "400 °C": {"prefactor_THz": 550.0, "log10_of_the_rate_per_second": {"HSE06": 2.8, "DD-PBE0": 2.0, "HISS": 0.8, "HSE06, relaxed": 3.1}, "range_in_decades": 2.3, "H's_rate_over_D's": 1.9}}, "notes": ["At the saddle, in r²SCAN, the highest filled level lies over the conduction edge or within 0.3 eV of it, so in a larger cell the band may take its electrons."]}, {"hop": "H moves among the metals", "saddles_on_the_way": 1, "H_moves_Å": [2.17], "film's_change": {"furthest_move": "O by 1.61 Å", "move_over_0.5_Å": "2 O and 1 Zn", "bonds_broken": "1 Ga–O and 2 Zn–O", "bonds_made": "2 Ga–O and 2 Zn–O"}, "saddle": {"its_unstable_mode_moves_most": "H", "hydrogen": [{"nearest_O_Å": 2.29, "its_metals": "Zn at 1.63 Å (3 O), Ga at 2.02 Å (4 O)", "Bader_charge_e": -0.45}], "atoms_within_3.5_Å_of_the_moving_H_xyz": "H 0.00 0.00 0.00; Zn -1.32 0.80 0.51; Ga 1.71 0.99 -0.43; Zn 0.98 -1.38 1.54; O 2.10 -0.91 -0.02; O -0.37 1.34 2.25; O 0.75 2.59 -0.24; O -1.87 -0.23 -2.10; O -3.00 -0.37 0.67; O 2.26 0.98 -2.20; O -2.72 1.96 -0.46; Zn 2.08 -2.20 -1.53; O 3.14 1.33 0.74", "imaginary_wavenumber_cm⁻¹": 272}, "end": {"hydrogen_is": "H on metal", "hydrogen": [{"nearest_O_Å": 2.506, "its_metals": "Zn at 1.67 Å (3 O), Ga at 1.74 Å (4 O)", "Bader_charge_e": -0.45}]}, "end_over_the_start_eV": {"r²SCAN": 1.46, "HSE06": 1.56, "DD-PBE0": 1.63, "HISS": 1.81, "HSE06, relaxed": 1.58}, "barrier_eV": {"r²SCAN": 1.63, "HSE06": 1.7, "DD-PBE0": 1.78, "HISS": 1.99, "HSE06, relaxed": 1.72}, "barrier's_range_across_methods": {"eV": 0.36, "percent_of_their_mean": 20}, "zero-point_change_eV": -0.09, "rates": {"100 °C": {"prefactor_THz": 49.0, "log10_of_the_rate_per_second": {"r²SCAN": -8.3, "HSE06": -9.3, "DD-PBE0": -10.4, "HISS": -13.1, "HSE06, relaxed": -9.6}, "range_in_decades": 4.8, "H's_rate_over_D's": 1.4}, "250 °C": {"prefactor_THz": 30.0, "log10_of_the_rate_per_second": {"r²SCAN": -2.2, "HSE06": -2.9, "DD-PBE0": -3.7, "HISS": -5.7, "HSE06, relaxed": -3.1}, "range_in_decades": 3.5, "H's_rate_over_D's": 1.3}, "400 °C": {"prefactor_THz": 24.0, "log10_of_the_rate_per_second": {"r²SCAN": 1.2, "HSE06": 0.6, "DD-PBE0": 0.0, "HISS": -1.5, "HSE06, relaxed": 0.5}, "range_in_decades": 2.7, "H's_rate_over_D's": 1.3}}}]}], "note_on_the_runs": "A run of rough relaxations has up to four, with the time of all and the steps of the longest.", "run_times": ["rough r²SCAN relaxations of a search, in our DFT code, 10 runs (163 atoms): 346 to 775 s each on 4 vCPUs (AMD EPYC, Intel Xeon).", "rough r²SCAN bands, with their saddles and descents, in our DFT code, 60 runs (163 atoms): 168 to 7,774 s each on 4 vCPUs (AMD EPYC, Intel Xeon).", "r²SCAN saddle search and single point, in our DFT code, 5 runs (163 atoms): 207 to 403 s each on 8 vCPUs (AMD EPYC, Intel Xeon).", "single points in HSE06, DD-PBE0, HISS, with the search for lower states, in our DFT code, 10 runs (163 atoms): 36 to 92 s each on one H100.", "HSE06 saddle search and single point, in our DFT code, 5 runs (163 atoms): 24 to 76 s each on one H100.", "r²SCAN relaxation and single point, in our DFT code, 5 runs (163 atoms): 160 to 675 s each on 8 vCPUs (AMD EPYC, Intel Xeon).", "HSE06 relaxation and single point, in our DFT code, 5 runs (163 atoms): 22 to 28 s each on one H100.", "the whole cell's rough r²SCAN force constants, by finite differences, in our DFT code, 8 runs (163 atoms): 163 to 212 s each on one H100.", "single points in r²SCAN, HSE06, DD-PBE0, HISS, with the search for lower states, in our DFT code, 2 runs (163 atoms): 42 s each on one H100."]}